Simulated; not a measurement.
{"formula": "BiO(NO3)", "space_group": "Aem2", "property": "large polarons", "method": {"name": "r²SCAN+rVV10, by Fröhlich's model and Feynman's solution of it, from the band masses, the Born charges and the vibrations at Γ, with the response to a field in r²SCAN", "program": "dft", "known_error": "In our tests on six simple semiconductors and halides, the electrons' coupling lay within 20% of the value that follows from measurements in five (listed by Devreese, arXiv:cond-mat/0004497) and was half of it in CuCl (whose measured phonon we took from memory), and holes, edges of d or f bands and compounds of Pb, Bi or Po weren't tested."}, "notes": ["Spin–orbit coupling is left out. Where an edge is made of the levels of Bi, other than s levels, it can change that carrier's mass severalfold, and the other values change with the mass.", "Masses are in electron masses, at the polar phonons' energy from each band edge, and α is the Fröhlich coupling. The model leaves out short-range forces, which can trap a carrier whatever its α.", "Here k is in the reciprocal vectors of the cell that is given.", "The remaining notes are on the crystal's structure and ground state.", "Without spin–orbit coupling, a wide gap in r²SCAN+rVV10 of an oxide of Bi is typically within about 10% of the measured edge of absorption.", "With spin–orbit coupling a gap in r²SCAN+rVV10 is usually too narrow, so it needn't be nearer the real one than the gap without."], "caution": "The crystal's structure or ground state is in some doubt; see the notes after the results.", "structure": {"cell": {"a": 9.434, "b": 5.762, "c": 5.763}, "sites": [["Bi", "4c", 0.1285, 0.25, 0], ["N", "4c", 0.3586, 0.25, 0.3599], ["O", "4a", 0, 0, 0.2079], ["O", "4c", 0.4629, 0.25, 0.4771], ["O", "8d", 0.2975, 0.0626, 0.2906]], "relaxed_in": "r²SCAN+rVV10", "starting_structure": "a calculated one, made by putting other elements into a structure from the Materials Project or the Crystallography Open Database and relaxing it with the learned potential PET-OMat"}, "values": {"electron_frohlich_coupling": 3.29, "electron_polaron_binding_meV": 164, "electron_polaron_mass_m_e": 2.2, "hole_frohlich_coupling": null, "hole_polaron_binding_meV": null, "hole_polaron_mass_m_e": null, "mean_longitudinal_polar_phonon_meV": 48}, "ground_state": {"method": "r²SCAN+rVV10", "program": "dft", "energy_above_hull_meV_per_atom": 43, "magnetic_order": "none"}, "notes_on_the_results": {"notes": ["ε∞ is 4.05 and ε₀ is 18.3, and 1/ε∞ − 1/ε₀, as a mean over directions, is 0.187. The longitudinal polar modes that screen most lie between 24 and 144 meV. One mean stands for them only roughly.", "Electrons, at a point near k = (0.49, 0.61, 0): the conductivity mass is 0.97, and α uses ⟨√m⟩² = 1.0. Summed over the polar modes, α is 3.29, and with a mean phonon of 47 meV the length √(ħ/2mω) is 8.9 Å. The polaron is bound by 164 meV, and its mass is 2.2. With the band's anisotropy, the coupling adds to the polaron's mass, to first order, as α = 3.69 would in a round band. By direction and band, the masses run from about 0.59 to 2.6 or more, so one mass stands for them only roughly.", "Holes, at a point near k = (0.11, 0.47, 0.33): the conductivity mass is 3.7, and α uses ⟨√m⟩² = 4.9. Summed over the polar modes, α is 7.20, and with a mean phonon of 47 meV the length √(ħ/2mω) is 4.1 Å. The polaron is bound by 395 meV, and its mass is 180. With the band's anisotropy, the coupling adds to the polaron's mass, to first order, as α = 11.32 would in a round band. By direction and band, the masses run from about 1.2 to 73 or more, so one mass stands for them only roughly. The polaron's binding and mass are unsure, since so strongly coupled a carrier may well trap itself and hop, which a large polaron's model doesn't describe. None of these numbers for the holes counts as a value, since in some directions their band turns back short of the energy at which its mass is fitted, so that the fitted masses jump from one direction to the next, and since in r²SCAN+rVV10 another valley at the zone-boundary point k = (0, 0, 1), or a flat stretch of the band, lies within 0.05 eV of their edge, and the model leaves that out.", "Each band within 0.12 eV of an edge is calculated out to 0.4 Å⁻¹ from it, and interpolated smoothly between the calculated directions. The conductivity mass is from the carriers' mean squared speed in those bands, by Boltzmann's weights. Their kT is set to two fifths of the phonons' energy, so that a parabolic band's current would be carried at that energy.", "For the coupling and the range of masses, a band is taken as a parabola in each direction, which understates α and the polaron's mass where it flattens further out. Where it doesn't reach the phonons' energy, the parabola is fitted where it comes nearest to that, and is rough. In the coupling, a split-off band counts by its Boltzmann factor at 300 K, or is left out if it's over 0.04 eV away and flat in some direction. A polaron's mass is the conductivity mass times the factor that Feynman's whole solution gives for the ellipsoid that best fits its band.", "The remaining notes are on the crystal's structure and ground state.", "The crystal lies 43 meV per atom above another structure of this formula, one built by analogy with a form of YNO₄, in space group Pcca."]}, "run_times": {"this_property": ["r²SCAN+rVV10 finite-difference Γ-point phonons with their ground state (12 atoms, 64 k-points): 50 s on 16 vCPUs (Intel Xeon).", "r²SCAN DFPT permittivity and Born charges with their ground state (12 atoms, 64 k-points, further k-points of its own for the field's response): 14 s on 16 vCPUs (AMD EPYC).", "r²SCAN+rVV10 single point with band energies, 2 runs (12 atoms, 64 k-points): 12 s (bands at 393 k-points) and 13 s (bands at 197 k-points) on 16 vCPUs (AMD EPYC).", "r²SCAN+rVV10 single point with band energies, 4 runs (12 atoms, 64 k-points): from 8 s to 9 s (both of those: bands at 1 k-point) on 4 vCPUs (AMD EPYC), summing to 33 s.", "Together these used 26 vCPU-minutes."]}}